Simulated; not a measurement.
{"material": "amorphous B₄₀H₃₁N₂₉ at 2.009 g/cm³", "nominal_atomic_percent": {"B": 40.0, "H": 31.0, "N": 29.0}, "how_its_cells_were_made": "Learned potentials (NEPs) cooled 6 melts of about 128 atoms (starting temperature 3300 to 3800 K) at 7.2 to 120 K/ps, at the stated density. Of several coolings of each, the amorphous one of lowest energy was annealed by the learned potential PET-MAD. The amorphous ones were 6 from NEP89. VASP, in r²SCAN+rVV10 without spin, then relaxed each glass's atoms at 0 K. Springs hindered gas molecules from forming while it was hot. The density is an input. So fast a quench leaves far more dangling bonds than a real film has, and the composition may really crystallise or unmix.", "cell": "Number 3 of 6. One cell's values scatter about the glass's.", "atoms_in_the_cell": {"B": 51, "H": 40, "N": 37}, "structure": {"method": "A learned potential's quench, last relaxed in r²SCAN+rVV10 by our DFT code.", "cubic_cell_side_angstrom": 9.717, "positions_angstrom": {"B": [[0.81, 2.29, 1.12], [0.65, 5.5, 3.65], [9.12, 8.47, 8.67], [8.01, 0.14, 6.83], [9.21, 4.35, 0.46], [8.97, 7.3, 2.68], [5.91, 6.83, 7.47], [0.3, 7.84, 1.5], [1.71, 5.25, 8.58], [1.59, 8.98, 4.86], [5.62, 1.51, 9.01], [2.94, 4.04, 8.31], [2.7, 1.65, 5.06], [5.76, 8.59, 7.24], [3.33, 7.66, 7.89], [0.16, 1.76, 6.48], [4.2, 2.27, 1.38], [6.45, 3.27, 0.9], [6.61, 1.22, 1.59], [5.74, 2.75, 5.17], [5.29, 3.54, 7.61], [4.21, 8.04, 9.38], [5.01, 9.64, 8.59], [5.73, 4.71, 1.29], [3.06, 5.53, 2.57], [3.46, 2.54, 6.39], [7.85, 8.65, 1.02], [0.45, 4.76, 6.07], [7.83, 5.76, 4.22], [5.88, 8.06, 8.84], [6.39, 0.01, 5.08], [5.62, 5.47, 8.56], [3.92, 9.66, 5.5], [0.98, 7.42, 7.04], [2.71, 6.87, 6.35], [8.25, 1.73, 4.74], [7.8, 0.75, 9.19], [5.7, 7.08, 0.67], [3.78, 7.09, 2.19], [7.3, 3.35, 9.15], [2.23, 0.3, 1.25], [2.4, 4.03, 4.67], [2.04, 1.53, 8.21], [3.35, 9.28, 8.56], [0.35, 0.82, 3.12], [4.53, 7.47, 6.59], [8.59, 2.65, 2.38], [2.34, 8.34, 1.6], [7.66, 4.21, 4.87], [6.56, 7.42, 2.94], [4.06, 9.19, 7.06]], "H": [[2.84, 6.68, 0.35], [0.78, 0.1, 7.41], [4.31, 0.22, 1.57], [5.29, 8.63, 2.0], [4.38, 2.86, 2.41], [6.96, 6.67, 6.87], [7.22, 0.5, 4.32], [7.19, 4.55, 7.36], [4.98, 2.54, 8.43], [7.23, 1.9, 7.57], [5.25, 2.46, 4.13], [2.95, 5.82, 5.9], [3.42, 0.82, 2.8], [0.33, 2.91, 6.2], [1.87, 2.47, 3.26], [6.14, 0.57, 2.5], [1.38, 9.59, 9.17], [2.94, 8.13, 2.79], [4.1, 5.2, 7.18], [2.89, 3.86, 5.84], [4.24, 4.15, 3.64], [4.95, 0.39, 3.7], [7.52, 6.95, 9.51], [1.4, 2.52, 0.1], [5.68, 5.06, 2.44], [8.38, 5.12, 0.87], [1.14, 5.6, 1.65], [3.41, 4.86, 1.62], [6.6, 2.83, 2.98], [3.47, 2.88, 0.64], [8.68, 7.69, 6.84], [1.46, 7.47, 1.89], [5.81, 6.26, 4.53], [9.04, 5.13, 6.28], [9.31, 8.99, 4.29], [0.03, 6.08, 9.24], [4.47, 7.38, 5.39], [8.55, 3.67, 9.04], [3.94, 5.49, 4.54], [1.07, 4.49, 7.06]], "N": [[9.5, 3.22, 1.42], [7.17, 2.67, 2.16], [8.72, 1.09, 5.99], [3.29, 7.48, 0.79], [6.65, 6.55, 4.06], [7.12, 1.9, 8.58], [5.29, 7.61, 2.11], [2.25, 2.64, 4.18], [1.04, 1.07, 7.32], [1.09, 4.8, 4.83], [9.04, 6.16, 3.58], [5.55, 5.7, 0.32], [1.55, 5.58, 2.58], [9.36, 8.29, 0.38], [0.49, 9.33, 3.98], [8.41, 9.61, 8.23], [2.84, 2.67, 7.81], [5.08, 0.02, 4.63], [7.6, 0.4, 0.82], [3.56, 0.87, 1.78], [9.39, 7.55, 7.56], [6.79, 9.29, 6.36], [6.95, 7.72, 0.12], [5.55, 1.96, 0.71], [1.63, 7.81, 5.82], [7.28, 2.95, 5.06], [4.28, 4.61, 7.99], [0.54, 5.21, 9.4], [6.56, 4.24, 8.1], [9.02, 1.79, 3.5], [2.26, 0.39, 9.28], [2.03, 6.72, 7.84], [4.97, 2.93, 6.3], [7.74, 7.99, 2.41], [1.08, 1.09, 1.87], [3.52, 4.81, 3.91], [2.68, 0.2, 4.81]]}}, "density": {"method": "It's an input.", "g_per_cm3": 2.01}, "pressure": {"method": "The static pressure at that density, in r²SCAN+rVV10 by our DFT code.", "known_error": "It was within 1.5 GPa of VASP's in 19 films. It depends on the quench, and isn't a prediction of a deposited film's stress.", "gpa": 3.4}, "thermal_conductivity": {"method": "Calculated by the harmonic theory of Allen and Feldman, in r²SCAN+rVV10 without spin, by our plane-wave PAW DFT code. That relaxed the cell's atoms again at its volume, to 0.003 eV/Å, and found its force constants by perturbation theory, at 500 eV and the k-point (¼, ¼, ¼). They were interpolated to 4×4×4 wavevectors, with the long-ranged forces of the Born charges. A mode's diffusivity sums its couplings to the others by the heat flux, and we gave that sum's delta function a Gaussian's standard deviation of 2.2 meV, which is four spacings of the lower half of the modes. The modes have Bose–Einstein statistics, and the structure is frozen at every temperature. Anharmonicity, the long free paths of sound waves, any electrons' heat and a film's interfaces are left out.", "known_error": "It failed its check, and can read far too low. For 17 films of silicon nitride, silicon and carbon at room temperature, it gave a median 0.7 of the measured value, and 0.4 to 1.0 for eight in ten. It told them apart no better than one constant does. Hydrogenated silicon came out at a third of the measured value, and a bulk diamond-like carbon at under a tenth. Three carbon films read 0.8 to 1.5 at room temperature, and 0.4 to 0.9 at 100 K.", "cautions": ["Some of these results are doubtful; see the notes after them."], "at_300_k_w_per_m_k": 1.06, "along_x_y_and_z_at_300_k_w_per_m_k": [1.14, 1.09, 0.953], "by_temperature_w_per_m_k": {"100 K": 0.361, "150 K": 0.581, "200 K": 0.772, "250 K": 0.93, "300 K": 1.06, "400 K": 1.25, "500 K": 1.38, "600 K": 1.47}, "notes_on_the_results": {"cautions": ["In this cell, halving or doubling the Gaussian changes the value at 100 K by 11%."]}}, "dielectric_response": {"method": "Perturbation theory in r²SCAN+rVV10 by our DFT code, on a shifted 2×2×2 mesh, with the ions' part from the harmonic modes at Γ. One soft mode can dominate that part in a cell.", "known_error": "These weren't checked against measurements, and defect levels in a quenched cell's gap can inflate them. In 16 cells the electronic constant was a median 7% above that of a method in VASP, and the static one 11%.", "electronic_dielectric_constant": 4.51, "static_dielectric_constant": 7.09, "mean_born_charges_e": {"B": 1.39, "H": -0.05, "N": -1.86}}, "run_times": ["r²SCAN+rVV10 relaxation, perturbation theory with a field and Allen–Feldman sums in our DFT code (128 atoms): 542 s on 16 vCPUs (AMD EPYC)."]}